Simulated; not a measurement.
{"formula": "Co3PdN", "space_group": "Pm-3m", "property": "optical response and colour of a metal", "method": {"name": "r²SCAN", "program": "dft", "known_error": "In our tests on 21 metals, its reflectance near 633 nm missed the measured one by 4 percentage points in the median, but by 19 to 28 in copper, TiN and AuAl₂, and in an earlier test by 38 in VN."}, "notes": ["The spectrum is that of independent particles, without local fields or spin–orbit coupling. The free electrons' damping isn't calculated, but taken as 0.1 eV. The transitions between bands are smeared by 0.1 eV, and their lifetimes, which would smooth peaks and dips, are left out.", "A reflectance is a flat surface's at normal incidence, and the colour is that of its mirror reflection in daylight. They and ε are means over polarisations. The film is free-standing and has that mean ε, and the sunlight is AM1.5G. The sphere is far smaller than the wavelength, and a value for a range is a mean over photon energy.", "These are the figures of the magnetic order that is given, and can change much with that order. The plasma energy and colour can be far off if the moments are false.", "The lowest plasmon is taken as the first energy at which ε₁ rises through zero with an ε₂ under 2, or under 5 if that zero is sharp.", "The remaining notes are on the crystal's structure and ground state.", "r²SCAN can give a metal moments that are too large, or that the real one lacks, and can choose the wrong order."], "values": {"unscreened_plasma_energy_of_free_electrons_eV": 2.88, "lowest_plasmon_eV": null, "interband_onset_eV": null, "reflectance_percent": {"450 nm": 47, "550 nm": 59, "633 nm": 55, "650 nm": 55}, "permittivity_at_633_nm": {"ε1": 4.0, "ε2": 25}, "interband_ε2": {"0.5 eV": 24, "0.75 eV": 32, "1 eV": 30, "1.25 eV": 29, "1.5 eV": 28, "2 eV": 25, "3 eV": 13, "5 eV": 9.0}, "colour_CIELAB": {"L*": 80, "a*": -5, "b*": 9, "C*": 10}, "sunlight_absorbed_by_an_opaque_piece_percent": 45, "daylight_through_a_10_nm_film_percent": 19, "absorption_of_a_small_sphere_in_water_um2_per_um3": {"400 to 700 nm": 15, "700 to 1350 nm": 4.1}, "mean_interband_ε2_from_800_to_2500_nm": 28}, "structure": {"cell": {"a": 3.79}, "sites": [["Co", "3c", 0, 0.5, 0.5], ["Pd", "1a", 0, 0, 0], ["N", "1b", 0.5, 0.5, 0.5]], "relaxed_in": "r²SCAN", "starting_structure": "a calculated one, made by putting other elements into a structure from the Materials Project or the Crystallography Open Database and relaxing it with the learned potential PET-OMat"}, "ground_state": {"method": "r²SCAN", "program": "dft", "energy_above_hull_meV_per_atom": 0, "magnetic_order": "ferromagnetic"}, "notes_on_the_results": {"notes": ["The mean ε₁ first rises through zero at 0.55 eV, but with an ε₂ of 25 that is too damped to count as a plasmon. The mean ε has no plasmon up to 24 eV.", "Up to 8 eV, the mean ε₂ of the transitions between bands has local peaks of 34 at 0.9 eV, 13 at 4.1 eV and 6.4 at 6.5 eV. It is already over 1 at 0.3 eV, the lowest energy that is looked at, so no onset is given.", "The absorption of a small sphere of it in water has no strong, clear peak between 0.5 and 5 eV, but rises to 56 μm² per μm³ by 5 eV. The sphere's plasmon needs ε₁ near −3.5 and a small ε₂."]}, "run_times": {"this_property": ["r²SCAN single point with independent-particle optics (5 atoms, 1,458 k-points, 79 bands, k·p interpolation between the k-points, spin-polarised): 46 s on 4 vCPUs (AMD EPYC)."]}}